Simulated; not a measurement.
{"formula": "Sc2AgAl9", "space_group": "P4/mmm", "property": "electric field gradients and quadrupole couplings", "method": {"name": "r²SCAN", "program": "dft", "known_error": "In our tests on 74 crystals, 83 quadrupole couplings of various elements lay typically 10% from the measured ones, and within 25% four times in five, though small ones can be far off."}, "notes": ["The gradients are for atoms at rest. Vzz is the tensor's principal value of largest size. A coupling is the size of eQVzz/h, for the isotope's tabulated quadrupole moment Q (Stone, IAEA, INDC(NDS)-0833, 2021). A site's number counts its element's sites in the structure's order."], "caution": "Some of these results are doubtful; see the notes after them.", "values": {"sites": {"Sc": {"Vzz_1e21_V_per_m2": -0.22, "asymmetry": 0.0, "isotope": "45Sc", "quadrupole_coupling_size_MHz": 1.19, "highest_NQR_line_MHz": 0.254}, "Ag": {"Vzz_1e21_V_per_m2": 2.73, "asymmetry": 0.0}, "Al1": {"Vzz_1e21_V_per_m2": -1.56, "asymmetry": 0.0, "Vzz_axis": "along c", "isotope": "27Al", "quadrupole_coupling_size_MHz": 5.55, "highest_NQR_line_MHz": 1.66}, "Al2": {"Vzz_1e21_V_per_m2": 1.64, "asymmetry": 0.21, "Vzz_axis": "at right angles to c", "isotope": "27Al", "quadrupole_coupling_size_MHz": 5.83, "highest_NQR_line_MHz": 1.73}, "Al3": {"Vzz_1e21_V_per_m2": 2.07, "asymmetry": 0.0, "Vzz_axis": "along c", "isotope": "27Al", "quadrupole_coupling_size_MHz": 7.34, "highest_NQR_line_MHz": 2.2}, "Al4": {"Vzz_1e21_V_per_m2": -0.58, "asymmetry": 0.29, "Vzz_axis": "at right angles to c", "isotope": "27Al", "quadrupole_coupling_size_MHz": 2.06, "highest_NQR_line_MHz": 0.609}}}, "structure": {"cell": {"a": 4.07, "c": 12.238}, "sites": [["Sc", "2g", 0, 0, 0.3331], ["Ag", "1a", 0, 0, 0], ["Al", "1c", 0.5, 0.5, 0], ["Al", "2e", 0, 0.5, 0.5], ["Al", "2h", 0.5, 0.5, 0.3333], ["Al", "4i", 0, 0.5, 0.1624]], "relaxed_in": "r²SCAN", "starting_structure": "a calculated one from the Alexandria database"}, "ground_state": {"method": "r²SCAN", "program": "dft", "energy_above_hull_meV_per_atom": 57, "magnetic_order": "none"}, "notes_on_the_results": {"notes": ["By Löwdin's projections, Al1's p orbital along the axis of Vzz holds 0.78 electrons, and the two across it 0.79 each on average; Al2's p orbital along the axis of Vzz holds 0.66 electrons, and the two across it 0.80 each on average; Al3's p orbital along the axis of Vzz holds 0.63 electrons, and the two across it 0.79 each on average. These counts move charge from anions to cations, so they compare only between sites with like neighbours, and to about 0.03 electron. In our tests an imbalance of under 0.2 electron followed the gradient poorly.", "At Sc and Ag, a coarser mesh of k-points may change the gradient by up to a quarter, or by 0.04 × 10²¹ V/m² where it is small."]}, "run_times": {"this_property": ["r²SCAN single point with electric field gradients (12 atoms, 968 k-points): 6 s on 16 vCPUs (AMD EPYC).", "r²SCAN single point with electric field gradients (12 atoms, 432 k-points): 12 s on 4 vCPUs (AMD EPYC).", "r²SCAN single point (12 atoms, 432 k-points): 15 s on 4 vCPUs (AMD EPYC).", "Together these used 3.4 vCPU-minutes."]}}